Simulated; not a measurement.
{"formula": "SiC", "space_group": "R3m", "property": "point defect", "of": {"defect": "Si vacancy", "site": ["Si", "3a", 0, 0, 0.6191]}, "method": {"name": "HSE06 supercell at one k-point, with the atoms held where r²SCAN left them after a search in PBEsol, and corrected for its size", "program": "VASP 6.6.1, with our DFT code for the band gap and the permittivities, and pydefect 0.10.1 for the correction", "known_error": "This sort of defect wasn't checked systematically, but donors' levels deeper than 0.1 eV were 0.3 eV from measured ones on average, and anion vacancies' 0.5 eV."}, "notes": ["VASP then ran HSE06 on six of the defect's structures and on the perfect cell, with the atoms held. Those are the states that were stable in r²SCAN or might become so, and the hybrid hasn't tested any other charge. The valence-band top is the perfect cell's highest level, moved by r²SCAN's step from its k-point to the true top, and the gap of 2.7 eV is HSE06's by our DFT code.", "At a charge of −2 or above, the vacancy's holes can bond the anions around it in many ways. So further starting structures brought those anions together, or moved one towards the empty site. The most promising new structures, if any, were also relaxed in r²SCAN, and count where it finds them clearly lower. A still lower one isn't ruled out.", "The remaining notes are on the crystal's structure and ground state.", "The gap in r²SCAN is typically 20 to 30% too narrow, by our tests."], "caution": "Some of these results are doubtful; see the notes after them.", "structure": {"cell": {"a": 3.079, "c": 52.864}, "sites": [["Si", "3a", 0, 0, 0], ["Si", "3a", 0, 0, 0.0953], ["Si", "3a", 0, 0, 0.2381], ["Si", "3a", 0, 0, 0.381], ["Si", "3a", 0, 0, 0.5238], ["Si", "3a", 0, 0, 0.6191], ["Si", "3a", 0, 0, 0.8095], ["C", "3a", 0, 0, 0.0357], ["C", "3a", 0, 0, 0.131], ["C", "3a", 0, 0, 0.2739], ["C", "3a", 0, 0, 0.4168], ["C", "3a", 0, 0, 0.5595], ["C", "3a", 0, 0, 0.6548], ["C", "3a", 0, 0, 0.8453]], "relaxed_in": "r²SCAN", "starting_structure": "a calculated one from the Materials Project"}, "values": {"host_band_gap_eV": 2.74, "stable_charges": [2, 1, -1, -2], "transition_levels": [{"charges": "+2/+1", "above_valence_band_eV": 1.49, "below_conduction_band_eV": 1.25}, {"charges": "+1/-1", "above_valence_band_eV": 1.98, "below_conduction_band_eV": 0.75}, {"charges": "-1/-2", "above_valence_band_eV": 2.41, "below_conduction_band_eV": 0.33}]}, "ground_state": {"method": "r²SCAN", "program": "our DFT code", "energy_above_hull_meV_per_atom": 0, "magnetic_order": "none"}, "notes_on_the_results": {"notes": ["Charges from +2 to −4 were calculated, in a supercell of 126 atoms whose images lie 9.2 Å apart. There, at one mean-value k-point, away from Γ, VASP relaxed 43 defect structures with PBEsol, and then, with r²SCAN, the best at each charge that the defect held. A relaxation stops, often at its first step in the second functional, once it is predicted to gain under 4 meV more in the first or 8 meV in the second, and that gain is counted. One that runs out of steps may have up to 50 meV left. The size correction (after Kumagai and Oba) uses a static permittivity of 9.8 to 10.2 by axis. Of three sites it is on the one that is lowest at a charge of −4, by 0.11 and 0.20 eV in PBEsol. Its other charges were started only there, and on another site its levels may differ. Of the seven sites that Si has, only three were calculated.", "As the Fermi level rises through the gap, the defect's charge goes from +2 to +1, then −1, then −2. (+2/+1) lies 1.49 eV above the valence-band top and 1.25 eV below the conduction-band bottom. (+1/−1) lies 1.98 eV above the valence-band top and 0.75 eV below the conduction-band bottom. It takes more than one electron at once (negative U), and there the charge 0 lies 0.55 eV higher. (−1/−2) lies 2.41 eV above the valence-band top and 0.33 eV below the conduction-band bottom.", "Counting from the valence-band top, the study from r²SCAN's energies, in the same gap, has (+2/+1) at 1.50 eV; (+1/−1) at 1.77 eV; (−1/−2) at 2.47 eV.", "At a charge of −2, with two unpaired electrons and 72% of the atoms' spin on three C, its 4 nearest C (at first 1.89 Å away) move about 0.15 Å outwards. At a charge of −1, with three unpaired electrons and 77% of the atoms' spin on four C, its 4 nearest C (at first 1.89 Å away) move about 0.15 Å outwards. At a charge of +1, with one unpaired electron and 59% of the atoms' spin on one C, one C atom nearby moves 2.4 Å, into the empty site, and then has 3 C at 1.56 Å. At a charge of +2, one C atom nearby moves 2.3 Å, into the empty site, and then has 3 C at 1.53 Å.", "Each charge's spin was chosen at a k-point that splits degenerate levels, and in PBEsol unless another came close there, so a higher one may be the true one. At a charge of +1 and +2 it has in effect become C on Si's site beside a vacancy of C. No barrier to that change was calculated, so a plain vacancy may persist, with other levels. Only the nearest neighbours are listed, so longer bonds may be left out.", "HSE06 often makes so wide a gap too narrow, by a few tenths of an eV or, in the widest, by over 2 eV, so levels may lie further from one edge or both than is given, and one just inside the true gap may be missed."]}, "run_times": {"this_property": ["Our DFT code, r²SCAN single point (14 atoms, 64 k-points): 6 s on 4 vCPUs (AMD EPYC).", "Our DFT code, HSE06 single point with band energies (14 atoms, 64 k-points, bands at 1 k-point): 23 s on 16 vCPUs (AMD EPYC).", "Our DFT code, r²SCAN single point with band energies (14 atoms, 169 k-points, bands at 4 k-points): 10 s on 4 vCPUs (AMD EPYC).", "Our DFT code, r²SCAN DFPT Γ-point phonons, permittivity and Born charges with their ground state (14 atoms, 64 k-points, further k-points of its own for the field's response): 23 s on 16 vCPUs (AMD EPYC).", "pydefect, finite-size charge corrections, 48 runs: 2 to 3 s each on 4 vCPUs, summing to 2.1 min.", "Its runs, timed or not, include those on the perfect crystal, and the semilocal search for the defect's structures."]}}